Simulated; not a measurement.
{"material": "Au₃In₂ with Sn on 2 of 8 In sites", "family": "alloyed compounds of solder joints and wire bonds", "design": {"compound": "Au3In2", "pad_additive": "none", "pad_percent": 40, "solder_additive": "Sn", "solder_percent": 30}, "formula": "Au6In3Sn", "started_from": "a structure of the plain compound from a list of calculated crystals, which a learned potential may have relaxed", "space_group_of_that_start": "P-3m1", "method": "r²SCAN, at 0 K, with the cell and atoms relaxed and without spin–orbit coupling", "check_against_measurements": {"summary": "For plain compounds the change of volume passed its check against diffraction, where differences between two missed by 1.6 percentage points (root mean square, 106 crystals), or 2.1 for those of Fe and Co (19). So did an additive's effect on it in alloys without Fe or Co, missing by 0.8 in 10 series. The heat was compared with calorimetry on 52 crystals, and on 11 additions, whose effects it missed by 3.7 kJ for each mole of atoms, against a bar of 2.5, and the energy above rivals is unchecked.", "properties": {"change of volume": {"bar": "missed, with an error in an additive's effect of 1.01 percentage points in alloys with Fe or Co, the only ones that missed, against a bar of 1 and 1.7 for predicting no change", "least_change_taken_as_resolved": "2.2 percentage points"}, "heat of reaction": {"bar": "missed, with an error in a change of 11 kJ for each mole of atoms, against a bar of 8 and 27 for predicting no change", "least_change_taken_as_resolved": "11.1 kJ/mol of atoms"}}}, "warnings": "The compound is in the lowest of the ordered structures that were tried, which isn't always the one that is known, and it may form only when hot or under pressure. Most measured compounds of Cu, Ni, Fe and Co give out more heat than is calculated, so a positive heat needn't mean that one doesn't form. The rivals are the elements and a list of binary compounds, calculated in the same way, with no solid solutions or ternary compounds. Phonons aren't tested.", "volume_change_on_forming_from_the_solid_elements_percent": 1.3, "heat_of_formation_kJ_per_mole_of_atoms": -18.8, "energy_above_its_rivals_kJ_per_mole_of_atoms": 0.69, "rivals_lowest_mixture_by_shares_of_the_atoms": {"Au3In2": 0.6, "Au7In3": 0.2, "AuSn": 0.2}, "largest_move_of_an_atom_on_relaxing_angstrom": 0.45, "largest_strain_of_the_cells_shape_percent": 0.5, "passes_the_test_of_stability": true, "test_of_stability": "On relaxing, no atom moves by over 0.6 Å and the cell's shape strains by at most 12%. The crystal also lies at most 5 kJ for each mole of atoms above its rivals, or, if the compound without additives already lies above its own rivals, at most 5 kJ more than that.", "volume_cubic_angstrom_per_atom": 21.437, "density_g_per_cm3": 12.742, "structure_before_relaxing": {"cell_angstrom": [[5.7596, -4.6447, 0.0], [5.7596, 4.6447, 0.0], [-5.7596, 0.0, 8.0449]], "symbols": ["In", "In", "Au", "Au", "Au", "In", "Sn", "Au", "Au", "Au", "In", "In", "Au", "Au", "Au", "Sn", "In", "Au", "Au", "Au"], "fractional_positions": [[0.57812, 0.07812, 0.83333], [0.92188, 0.42188, 0.16667], [0.82113, 0.32113, 0.83333], [0.67887, 0.17887, 0.16667], [0.75, 0.75, 0.0], [0.57812, 0.57812, 0.33333], [0.92188, 0.92188, 0.66667], [0.82113, 0.82113, 0.33333], [0.67887, 0.67887, 0.66667], [0.75, 0.25, 0.5], [0.07812, 0.57812, 0.83333], [0.42188, 0.92188, 0.16667], [0.32113, 0.82113, 0.83333], [0.17887, 0.67887, 0.16667], [0.25, 0.25, 0.0], [0.07812, 0.07812, 0.33333], [0.42188, 0.42188, 0.66667], [0.32113, 0.32113, 0.33333], [0.17887, 0.17887, 0.66667], [0.25, 0.75, 0.5]]}, "structure_after_relaxing": {"cell_angstrom": [[5.7268, -4.6494, 0.0104], [5.7268, 4.6494, 0.0104], [-5.7134, -0.0, 8.0407]], "symbols": ["In", "In", "Au", "Au", "Au", "In", "Sn", "Au", "Au", "Au", "In", "In", "Au", "Au", "Au", "Sn", "In", "Au", "Au", "Au"], "fractional_positions": [[0.54864, 0.09644, 0.83023], [0.90356, 0.45136, 0.16977], [0.7946, 0.33659, 0.83048], [0.66341, 0.2054, 0.16952], [0.75771, 0.75771, 0.03873], [0.59589, 0.59589, 0.37859], [0.94256, 0.94256, 0.7141], [0.84185, 0.84185, 0.38839], [0.70217, 0.70217, 0.71936], [0.72945, 0.27055, 0.5], [0.09644, 0.54864, 0.83023], [0.45136, 0.90356, 0.16977], [0.33659, 0.7946, 0.83048], [0.2054, 0.66341, 0.16952], [0.24229, 0.24229, -0.03873], [0.05744, 0.05744, 0.2859], [0.40411, 0.40411, 0.62141], [0.29783, 0.29783, 0.28064], [0.15815, 0.15815, 0.61161], [0.27055, 0.72945, 0.5]]}, "additives_sites": "One ordered arrangement, the lowest that the learned potential PET-MAD found on relaxing candidates. It also gave the starting volume.", "unused_percentage": "Where the design's additive is \"none\", nothing is added, and the percentage beside it has no effect.", "run_times": ["search of arrangements with the learned potential PET-MAD (20 atoms): 21 s on 16 vCPUs (AMD EPYC).", "r²SCAN relaxation of the cell, 2 runs (20 atoms): 590 to 929 s each on 16 vCPUs (Intel Xeon).", "r²SCAN bands in the DFT code (20 atoms): 139 s on 16 vCPUs (Intel Xeon)."]}